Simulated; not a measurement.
{"formula": "Ag3Sc(AsO4)2", "space_group": "C2/m", "property": "Seebeck coefficient against doping and temperature", "of": {"carriers": "holes"}, "method": {"name": "Boltzmann equation at a constant relaxation time, on r²SCAN's bands with spin–orbit coupling", "program": "The DFT code and BoltzTraP2 26.3.1", "known_error": "In our only tests with gaps over 1 eV in r²SCAN, on three oxides and TiCoSb, whose gaps reach 2.2 eV, it fell short of all 14 measured coefficients, typically by a third."}, "notes": ["BoltzTraP2 interpolated the bands from 226 k-points that symmetry leaves distinct, and misses further points near the edges by about 1 meV.", "Each mass is that of one parabolic band with as many holes and the same conductivity or Seebeck coefficient.", "The values without an axis are for grains of all orientations side by side. In so low a symmetry the axes are the conductivity's principal ones, which are found anew at each doping and temperature.", "While one sign of carrier conducts, the coefficient depends on how the relaxation time changes with energy, and not on its length. The second set of values has scattering in proportion to the density of states, which in doped crystals missed measurements by more, nearly always falling short, and sometimes had the wrong sign.", "Doping only moves the Fermi level in the static crystal's bands, which is crude at 10²¹ per cm³. Phonon drag and polarons are left out, and whether the crystal can be so doped or so heated isn't calculated.", "The remaining notes are on the crystal's structure and ground state.", "r²SCAN puts Cu's and Ag's filled d levels too high, so such a compound's gap is typically 0.8 to 1.5 eV too narrow, and can close."], "caution": "Some of these results are doubtful; see the notes after them.", "structure": {"cell": {"a": 9.068, "b": 5.736, "c": 7.207, "beta": 94.28}, "sites": [["Ag", "2a", 0, 0, 0], ["Ag", "4i", 0.3265, 0, 0.8006], ["Sc", "2c", 0, 0, 0.5], ["As", "4i", 0.3407, 0, 0.2904], ["O", "4i", 0.2281, 0, 0.4659], ["O", "4i", 0.2403, 0, 0.0852], ["O", "8j", 0.0442, 0.2647, 0.7003]], "relaxed_in": "r²SCAN", "starting_structure": "a calculated one, made by putting other elements into a structure from the Materials Project or the Crystallography Open Database and relaxing it with the learned potential PET-OMat"}, "values": {"net_doping_per_cm3": [1e+18, 1e+19, 1e+20, 1e+21], "seebeck_coefficient_microvolt_per_K": {"300 K": [762, 563, 365, 168], "600 K": [794, 596, 397, 194], "900 K": [723, 604, 406, 202]}, "seebeck_coefficient_with_scattering_by_density_of_states_microvolt_per_K": {"300 K": [725, 527, 331, 149], "600 K": [797, 599, 401, 204], "900 K": [-577, 564, 421, 221]}, "seebeck_coefficient_by_axis_microvolt_per_K": {"best conducting": {"300 K": [769, 571, 372, 173], "600 K": [796, 598, 399, 195], "900 K": [763, 604, 406, 201]}, "second": {"300 K": [750, 551, 353, 158], "600 K": [794, 595, 397, 196], "900 K": [684, 606, 409, 206]}, "third": {"300 K": [727, 528, 331, 138], "600 K": [778, 580, 382, 182], "900 K": [459, 595, 400, 198]}}, "conductivity_over_relaxation_time_1e18_per_ohm_m_s": {"300 K": [0.0044, 0.044, 0.44, 4.0], "600 K": [0.003, 0.03, 0.3, 2.8], "900 K": [0.0024, 0.023, 0.23, 2.1]}, "conductivity_over_relaxation_time_by_axis_1e18_per_ohm_m_s": {"best conducting": {"300 K": [0.0095, 0.095, 0.95, 9.0], "600 K": [0.0069, 0.069, 0.68, 6.4], "900 K": [0.0053, 0.052, 0.51, 4.8]}, "second": {"300 K": [0.0024, 0.024, 0.24, 2.1], "600 K": [0.0016, 0.016, 0.16, 1.5], "900 K": [0.0013, 0.012, 0.12, 1.1]}, "third": {"300 K": [0.0012, 0.012, 0.12, 0.96], "600 K": [0.00069, 0.0069, 0.068, 0.6], "900 K": [0.0006, 0.0049, 0.049, 0.44]}}, "undoped_seebeck_coefficient_microvolt_per_K": {"900 K": -732}, "undoped_seebeck_coefficient_with_scattering_by_density_of_states_microvolt_per_K": {"900 K": -743}, "undoped_seebeck_coefficient_by_axis_microvolt_per_K": {"best conducting": {"900 K": -678}, "second": {"900 K": -776}, "third": {"900 K": -755}}, "undoped_conductivity_over_relaxation_time_1e18_per_ohm_m_s": {"900 K": 0.0027}, "undoped_conductivity_over_relaxation_time_by_axis_1e18_per_ohm_m_s": {"best conducting": {"900 K": 0.0031}, "second": {"900 K": 0.0028}, "third": {"900 K": 0.0022}}, "undoped_carriers_of_each_sign_per_cm3": {"900 K": 4e+16}, "fermi_level_below_the_valence_band_top_eV": {"300 K": [-0.17, -0.11, -0.05, 0.02], "600 K": [-0.4, -0.28, -0.16, -0.03], "900 K": [-0.63, -0.45, -0.27, -0.08]}, "conductivity_mass_in_electron_masses": {"300 K": [6.4, 6.4, 6.5, 7.0], "600 K": [9.2, 9.3, 9.3, 10], "900 K": [12, 12, 12, 13]}, "seebeck_mass_in_electron_masses": {"300 K": [8.0, 8.0, 7.9, 7.2], "600 K": [5.1, 5.1, 5.1, 4.6], "900 K": [3.7, 3.7, 3.6, 3.3]}, "highest_power_factor_over_relaxation_time_1e10_W_per_m_K2_s": {"300 K": 11, "600 K": 11, "900 K": 8.6}, "doping_at_that_power_factor_per_cm3": {"300 K": 8e+20, "600 K": 1e+21, "900 K": 1e+21}, "seebeck_coefficient_at_that_power_factor_microvolt_per_K": {"300 K": 184, "600 K": 198, "900 K": 202}, "gap_of_these_bands_eV": 1.4}, "ground_state": {"method": "r²SCAN", "program": "dft", "energy_above_hull_meV_per_atom": 17, "magnetic_order": "none"}, "notes_on_the_results": {"notes": ["The undoped crystal's own electrons and holes change the coefficient by 10 μV/K or more up to 10¹⁸ per cm³ at 900 K, and the second set's often at heavier doping and lower temperature too. Those values hang on the gap, and on giving electrons and holes the same relaxation time. r²SCAN usually makes a gap too narrow. HSE06 gives these bands a gap of 2.61 eV.", "The holes are so heavy that they may hop rather than move in bands, which the calculation assumes.", "The bands have a gap of 1.40 eV, against a gap of 1.43 eV without spin–orbit coupling.", "Within 0.3 eV of their top, the valence bands have maxima at the zone-boundary point k = (0.5, 0.5, −0.5) (2 valleys). Here k is in the reciprocal axes of the conventional cell. Valleys with a barrier of under 15 meV between them count as one.", "The undoped values hang on the gap, and the coefficient above all on the assumption that electrons and holes have the same relaxation time. At 900 K they hold only for a perfect crystal, since a real one's defects can outnumber so few carriers. At 900 K the coefficient can be tens of μV/K off, since the sums count no state over 18 kT from the Fermi level. At 300 and 600 K the gap is too wide for the sums to give them.", "The highest power factor is sought among the dopings of 10¹⁷ to 10²¹ per cm³ that give the coefficient the carriers' own sign, and leave the Fermi level within 0.5 eV of the gap. At 900 K it is still rising at one of those limits."]}, "run_times": {"this_property": ["r²SCAN+SOC single point with band energies, 3 runs (14 atoms, 48 k-points): from 12 s (bands at 40 k-points) to 34 s (bands at 168 k-points) on 16 vCPUs (AMD EPYC), summing to 59 s.", "BoltzTraP2, band interpolation and Boltzmann transport (14 atoms, 8 bands, 226 irreducible k-points): 6 s on 4 vCPUs (AMD EPYC).", "BoltzTraP2, band interpolation and search for valleys (14 atoms, 8 bands, 226 irreducible k-points): 3 s on 4 vCPUs (AMD EPYC).", "Together these used 16 vCPU-minutes."]}}